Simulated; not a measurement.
{"conductor": "MoP (WC type)", "space_group": "P-6m2 (187)", "shape": "a free-standing wire along [0001]", "atoms_in_the_bare_cut's_repeat": "Mo3P3", "nominal_diameter_nm_at_r²SCAN's_lattice": 0.59, "series": ["The wires of MoP (WC type) along [0001]"], "about": "The ballistic conductance counts the channels that are open along the current, with the atoms at rest. It's the most that this perfect periodic structure could pass, with ideal contacts, and isn't a resistivity: a real line conducts far less once it's longer than a mean free path, and roughness can scatter its surface's states most.", "method": "Plane-wave PAW DFT in VASP, in r²SCAN, PBEsol, RPBE and PBEsol+SOC, at 450 eV, with the datasets P and Mo_pv, about 11 Å of vacuum and no dipole correction. The structure is r²SCAN's, and in PBEsol and RPBE it's scaled evenly to that method's own bulk volume, without being relaxed again. PBEsol+SOC adds spin–orbit coupling to PBEsol's converged potential, without further self-consistency. The self-consistent run, which gives the work function, has a Gaussian smearing of 0.06 eV, and k-points that span 60 Å or more. In its fixed potential we took the bands and their slopes at 65 k-points in r²SCAN, on a mesh that is 10 times as fine near the Fermi level. Our own script then continued each level linearly across its cell of that mesh, found the chemical potential at 300 K, and averaged the number of open channels over the electrons' energies. The bulk's values are calculated likewise, along the same direction. The nominal diameter and cross-section are those of a cylinder that holds the conductor's atoms at the bulk's mean volume for an atom. The excess energy is at 0 K, over as much of the bulk crystal as its atoms make. 1 fΩ m² is 10⁻¹⁵ Ω m², and one quantum is 77.5 µS.", "structure_found_by": "Of the round cuts of about this diameter through the crystal, we took the one that breaks the fewest bonds for its girth and keeps near the formula, by a count of bonds and not by DFT. It keeps r²SCAN's bulk lattice along its axis, in the shortest repeat. PBEsol relaxed all its atoms, both as cut and from a shaken start with no symmetry. The shaken one ended no lower, to within 4 meV, so r²SCAN then relaxed the other. Longer repeats and other packings weren't searched, so it needn't be the lowest form, and a real wire might reconstruct or break up. r²SCAN's relaxation has 0.1 eV of smearing, and k-points that span 40 Å or more. With those it also tried a start with parallel moments and one with mixed signs. No moment of 0.1 μB stayed that lowers the cell by 3 meV, so the final runs start with no spin. r²SCAN was also searched again with its final run's settings, from parallel and mixed moments, and the lowest settled state is taken if it's over 3 meV lower, in that method alone and with no further relaxation.", "tests": "Our sums gave free electrons' exact conductance within 1% in one, two and three dimensions, but they can miscount at a node or a small gap, usually upwards, unless the mesh there is very fine. Several metals' bulk conductances are within about 1% of those that a second code, our DFT code, gave by another method, and CoSi's and CuAl2's within 3%. A finer mesh moved most tested bulks' by at most about 1%. In six wires, of Cu, Ru, Mo, NiAl, CoSi and NbAs, a cutoff of 600 eV, 5 Å more vacuum or denser k-points in the self-consistent run moved r²SCAN's conductance by at most 1.3%, its excess energy by 0.2% and its work function by 0.09 eV (2%). Two other settings matter more. ", "lab_check": "The conductance hasn't been checked against measurements. The work functions missed our check, on 24 clean faces of ten elements, in films of 1.5 nm or more, against Derry, Kern and Worth's recommended values (as arXiv:1902.07811 quotes them). On average r²SCAN's were 0.28 eV (5.9%) off, PBEsol's 0.20 eV (4.2%) and RPBE's 0.41 eV (8.7%), mostly too low, where our mark was 5%. Their changes between faces were 38 to 43% off, against a mark of 35%, though about 89% had the right sign.", "doubts": ["Some of these results are doubtful; see the notes after them."], "results": {"r²SCAN": {"ballistic_conductance_along": {"[0001]": {"in_quanta_of_2e2_over_h": 1.01, "per_area_of_the_cross_section_per_fOhm_m2": 0.287, "the_bulk's_per_fOhm_m2": 0.734, "over_the_bulk's": 0.391, "quanta_with_the_chemical_potential_shifted_by_eV": {"-0.2": 0.971, "-0.1": 0.999, "+0.1": 1.29, "+0.2": 2.43}, "conductivity_over_the_bulk's_if_all_states_had_one_lifetime": 0.502}}, "density_of_states_at_the_chemical_potential_per_eV_and_atom_of_the_conductor": 0.0843, "the_bulk's_density_of_states": 0.369, "work_function_eV": 4.15, "excess_energy_eV_per_atom": 1.14, "excess_energy_per_nominal_surface_J_m2": 1.86}, "PBEsol": {"lengths_scaled_by": 0.993, "ballistic_conductance_along": {"[0001]": {"in_quanta_of_2e2_over_h": 1.06, "per_area_of_the_cross_section_per_fOhm_m2": 0.305, "the_bulk's_per_fOhm_m2": 0.758, "over_the_bulk's": 0.402, "quanta_with_the_chemical_potential_shifted_by_eV": {"-0.2": 1.0, "-0.1": 1.0, "+0.1": 2.06, "+0.2": 2.19}, "conductivity_over_the_bulk's_if_all_states_had_one_lifetime": 0.495}}, "density_of_states_at_the_chemical_potential_per_eV_and_atom_of_the_conductor": 0.144, "the_bulk's_density_of_states": 0.384, "work_function_eV": 4.21, "excess_energy_eV_per_atom": 1.25, "excess_energy_per_nominal_surface_J_m2": 2.07}, "RPBE": {"lengths_scaled_by": 1.0061, "ballistic_conductance_along": {"[0001]": {"in_quanta_of_2e2_over_h": 1.07, "per_area_of_the_cross_section_per_fOhm_m2": 0.3, "the_bulk's_per_fOhm_m2": 0.737, "over_the_bulk's": 0.407, "quanta_with_the_chemical_potential_shifted_by_eV": {"-0.2": 1.0, "-0.1": 1.0, "+0.1": 2.15, "+0.2": 2.32}, "conductivity_over_the_bulk's_if_all_states_had_one_lifetime": 0.504}}, "density_of_states_at_the_chemical_potential_per_eV_and_atom_of_the_conductor": 0.154, "the_bulk's_density_of_states": 0.408, "work_function_eV": 4.06, "excess_energy_eV_per_atom": 0.94, "excess_energy_per_nominal_surface_J_m2": 1.52}, "PBEsol+SOC": {"lengths_scaled_by": 0.993, "ballistic_conductance_along": {"[0001]": {"in_quanta_of_2e2_over_h": 1.04, "per_area_of_the_cross_section_per_fOhm_m2": 0.302, "the_bulk's_per_fOhm_m2": 0.757, "over_the_bulk's": 0.398, "quanta_with_the_chemical_potential_shifted_by_eV": {"-0.2": 1.0, "-0.1": 1.0, "+0.1": 1.96, "+0.2": 2.22}, "conductivity_over_the_bulk's_if_all_states_had_one_lifetime": 0.492}}, "density_of_states_at_the_chemical_potential_per_eV_and_atom_of_the_conductor": 0.131, "the_bulk's_density_of_states": 0.385}}, "agreement_on_the_conductance_per_area": {"[0001]": {"range_across_methods_as_percent_of_their_mean": 6, "it_is": "below the bulk's in every method"}}, "inside_the_wire": {"about": "In r²SCAN. The shares of the conductance along [0001] weigh each state by its projections on the atoms' spheres, which favour d orbitals.", "a_bond_joins_atoms_of_the_ideal_cut_within_A": 2.94, "percent_of_the_bulk's_bonds_lost": 33, "mean_change_in_a_bond's_length_percent": 3.3, "widest_distance_across_between_nuclei_A": 4.0, "percent_of_atoms_that_lost_a_bond": 100, "percent_of_the_conductance_on_those": 100}, "structure_in_r²SCAN": {"repeat_A": [[3.1801, 0.0, 0.0]], "currents'_directions": {"[0001]": [1.0, 0.0, 0.0]}, "atoms_A": [["Mo", 0.0, 3.675, 5.061], ["P", 1.59, 1.684, 5.243], ["Mo", 0.0, 2.418, 7.038], ["P", 1.59, 5.666, 5.244], ["P", 1.59, 3.675, 8.567], ["Mo", 0.0, 4.932, 7.039]]}, "notes_on_the_results": {"doubts": ["In PBEsol, RPBE and PBEsol+SOC the conductance changes by over half within 0.1 eV of the chemical potential, so a small error in the levels would move it much."]}, "run_times": ["r²SCAN relaxation of a bulk crystal, in VASP, 2 runs (2 atoms): 23 to 80 s each on 16 vCPUs (AMD EPYC).", "r²SCAN bands of a bulk crystal, in VASP (2 atoms): 307 s on 16 vCPUs (AMD EPYC).", "PBEsol relaxation of a bulk crystal, in VASP, 2 runs (2 atoms): 12 to 25 s each on 16 vCPUs (AMD EPYC).", "PBEsol bands of a bulk crystal, in VASP (2 atoms): 85 s on 16 vCPUs (Intel Xeon).", "RPBE relaxation of a bulk crystal, in VASP, 2 runs (2 atoms): 9 to 28 s each on 16 vCPUs (AMD EPYC).", "RPBE bands of a bulk crystal, in VASP (2 atoms): 112 s on 16 vCPUs (AMD EPYC).", "PBEsol bands with spin–orbit coupling of a bulk crystal, in VASP (2 atoms): 344 s on 16 vCPUs (AMD EPYC).", "PBEsol relaxation of a wire, in VASP, 2 runs (6 atoms): 133 to 148 s each on 16 vCPUs (AMD EPYC).", "r²SCAN relaxation of a wire, in VASP (6 atoms): 126 s on 16 vCPUs (Intel Xeon).", "r²SCAN single point of a wire, in VASP, 4 runs (6 atoms): 85 to 198 s each on 16 vCPUs (AMD EPYC, Intel Xeon).", "r²SCAN bands of a wire, in VASP (6 atoms): 449 s on 16 vCPUs (AMD EPYC).", "r²SCAN single point of a bulk crystal, in VASP (2 atoms): 42 s on 16 vCPUs (AMD EPYC).", "PBEsol bands of a wire, in VASP (6 atoms): 120 s on 16 vCPUs (Intel Xeon).", "PBEsol single point of a bulk crystal, in VASP (2 atoms): 14 s on 16 vCPUs (AMD EPYC).", "RPBE bands of a wire, in VASP (6 atoms): 143 s on 16 vCPUs (AMD EPYC).", "RPBE single point of a bulk crystal, in VASP (2 atoms): 13 s on 16 vCPUs (AMD EPYC).", "PBEsol bands with spin–orbit coupling of a wire, in VASP (6 atoms): 540 s on 16 vCPUs (Intel Xeon)."]}